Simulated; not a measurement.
{"formula": "C18H30Cl2O2P2PtS2", "space_group": "P-1", "property": "band gap", "method": {"name": "HSE06, without phonons or spin–orbit coupling, but for the values that name the coupling", "program": "dft", "known_error": ""}, "notes": ["If this gap lies between the filled and the empty d levels of Pt, excitations within that shell can absorb light far below it.", "HSE06's band edges were sought on its k-mesh, at points where the ground state's bands lie at or near their edges, and where its own levels pointed to a narrower gap. So a place that symmetry doesn't fix is usually taken from those bands, and is only rough.", "The change that spin–orbit coupling makes to the gap is from HSE06 made self-consistent with it.", "Coordinates of k are in the reciprocal axes of the conventional cell."], "values": {"band_gap_eV": 3.82, "gap_type": "indirect", "valence_top_at": "zone-boundary point k = (0, 0.5, −0.5)", "conduction_bottom_at": "Γ", "least_direct_gap_eV": 3.9, "least_direct_gap_at": "near k = (0.26, 0.19, −0.38)", "band_gap_with_spin_orbit_eV": 3.86, "least_direct_gap_with_spin_orbit_eV": 3.94}, "structure": {"cell": {"a": 7.833, "b": 8.097, "c": 9.477, "alpha": 106.29, "beta": 97.62, "gamma": 99.58}, "sites": [["Pt", "1a", 0, 0, 0], ["H", "2i", -0.0145, 0.3645, 0.5017], ["H", "2i", 0.0713, 0.2591, 0.7332], ["H", "2i", 0.1332, 0.6838, 0.8482], ["H", "2i", 0.1462, 0.4769, 0.0323], ["H", "2i", 0.2215, 0.6383, 0.3176], ["H", "2i", 0.2719, 0.3211, 0.9581], ["H", "2i", 0.2987, 0.8785, 0.6574], ["H", "2i", 0.2379, 0.031, 0.8051], ["H", "2i", 0.3434, 0.5483, 0.4385], ["H", "2i", 0.3756, 0.5452, 0.0497], ["H", "2i", 0.4519, 0.6616, 0.33], ["H", "2i", 0.4149, 0.5765, 0.7901], ["H", "2i", 0.4487, 0.077, 0.7591], ["H", "2i", 0.4623, 0.2045, 0.1226], ["H", "2i", 0.4999, 0.2983, 0.3198], ["C", "2i", 0.0747, 0.2768, 0.5056], ["C", "2i", 0.1217, 0.2203, 0.6305], ["C", "2i", 0.1506, 0.2054, 0.3859], ["C", "2i", 0.2333, 0.1056, 0.6074], ["C", "2i", 0.2719, 0.4372, 0.0507], ["C", "2i", 0.3074, 0.4018, 0.2011], ["C", "2i", 0.3092, 0.0187, 0.7123], ["C", "2i", 0.3307, 0.5725, 0.3301], ["C", "2i", 0.4725, 0.3255, 0.2136], ["P", "2i", 0.1107, 0.2445, 0.2092], ["O", "2i", 0.0322, 0.6332, 0.7645], ["S", "2i", 0.2799, 0.067, 0.43], ["Cl", "2i", 0.2327, 0.8736, 0.0593]], "relaxed_in": "r²SCAN+rVV10", "starting_structure": "a measured one from the Crystallography Open Database"}, "ground_state": {"method": "r²SCAN+rVV10", "program": "dft", "energy_above_hull_meV_per_atom": 104, "band_gap_eV": 3.01, "band_gap_with_spin_orbit_eV": 3.04, "magnetic_order": "none"}, "run_times": {"this_property": ["HSE06 single point with band energies, 2 runs (57 atoms): 18 s (12 k-points, bands at 8 k-points) and 21 s (8 k-points, bands at 2 k-points) on 16 vCPUs (AMD EPYC).", "HSE06+SOC single point with band energies (57 atoms, 8 k-points, bands at 2 k-points): 3.4 min on 32 vCPUs (Intel Xeon).", "Together these used 2.0 vCPU-hours."]}}